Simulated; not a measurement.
{"formula": "C13H10I2N2O", "space_group": "C2/c", "property": "electric field gradients and quadrupole couplings", "method": {"name": "r²SCAN+rVV10", "program": "dft", "known_error": "In our tests on 74 crystals, 83 quadrupole couplings of various elements lay typically 10% from the measured ones, and within 25% four times in five, though small ones can be far off."}, "notes": ["The gradients are for atoms at rest. Vzz is the tensor's principal value of largest size. A coupling is the size of eQVzz/h, for the isotope's tabulated quadrupole moment Q (Stone, IAEA, INDC(NDS)-0833, 2021). A site's number counts its element's sites in the structure's order.", "Spin–orbit coupling is left out, which can move the gradients at and beside I. In our tests it moved some heavy elements' by next to nothing, and Bi's in Bi₂Se₃ by over half.", "Our tests had no ²H, and no ¹⁴N in a molecule. Where water or a CH₃, NH₃ or NH₄ group turns, a measured coupling is an average, and can be far smaller.", "The remaining notes are on the crystal's structure and ground state.", "In a crystal of molecules, the gap in r²SCAN+rVV10 was typically 35 to 45% narrower than by G₀W₀ in our tests."], "caution": "Some of these results are doubtful; see the notes after them.", "structure": {"cell": {"a": 28.947, "b": 4.618, "c": 9.639, "beta": 92.48}, "sites": [["C", "4e", 0, 0.1451, 0.25], ["C", "8f", 0.066, 0.3244, 0.4913], ["C", "8f", 0.0713, 0.1036, 0.3945], ["C", "8f", 0.1042, 0.4343, 0.5656], ["C", "8f", 0.1152, -0.0098, 0.3753], ["C", "8f", 0.1478, 0.3194, 0.5446], ["C", "8f", 0.1535, 0.0967, 0.4502], ["H", "8f", 0.0337, 0.2324, 0.7985], ["H", "8f", 0.032, 0.4075, 0.5111], ["H", "8f", 0.0998, 0.3933, 0.1402], ["H", "8f", 0.1195, 0.1824, 0.801], ["H", "8f", 0.1874, 0.0071, 0.4336], ["O", "4e", 0, 0.4135, 0.25], ["N", "8f", 0.0333, 0.016, 0.8189], ["I", "8f", 0.2057, 0.4835, 0.658]], "relaxed_in": "r²SCAN+rVV10", "starting_structure": "a measured one from the Crystallography Open Database"}, "values": {"sites": {"C1": {"Vzz_1e21_V_per_m2": 2.4, "asymmetry": 0.33}, "C2": {"Vzz_1e21_V_per_m2": 2.4, "asymmetry": 0.12}, "C3": {"Vzz_1e21_V_per_m2": -2.92, "asymmetry": 0.07}, "C4": {"Vzz_1e21_V_per_m2": 2.62, "asymmetry": 0.14}, "C5": {"Vzz_1e21_V_per_m2": 2.51, "asymmetry": 0.13}, "C6": {"Vzz_1e21_V_per_m2": -2.93, "asymmetry": 0.53}, "C7": {"Vzz_1e21_V_per_m2": 2.87, "asymmetry": 0.18}, "H1": {"Vzz_1e21_V_per_m2": 3.17, "asymmetry": 0.23, "isotope": "2H", "quadrupole_coupling_size_MHz": 0.219, "highest_NQR_line_MHz": 0.177}, "H2": {"Vzz_1e21_V_per_m2": 2.95, "asymmetry": 0.06, "isotope": "2H", "quadrupole_coupling_size_MHz": 0.204, "highest_NQR_line_MHz": 0.156}, "H3": {"Vzz_1e21_V_per_m2": 2.84, "asymmetry": 0.07, "isotope": "2H", "quadrupole_coupling_size_MHz": 0.196, "highest_NQR_line_MHz": 0.151}, "H4": {"Vzz_1e21_V_per_m2": 2.88, "asymmetry": 0.07, "isotope": "2H", "quadrupole_coupling_size_MHz": 0.199, "highest_NQR_line_MHz": 0.153}, "H5": {"Vzz_1e21_V_per_m2": 2.86, "asymmetry": 0.07, "isotope": "2H", "quadrupole_coupling_size_MHz": 0.197, "highest_NQR_line_MHz": 0.151}, "O": {"Vzz_1e21_V_per_m2": -12.7, "asymmetry": 0.81, "isotope": "17O", "quadrupole_coupling_size_MHz": 7.84, "highest_NQR_line_MHz": 2.14}, "N": {"Vzz_1e21_V_per_m2": -8.89, "asymmetry": 0.29, "isotope": "14N", "quadrupole_coupling_size_MHz": 4.39, "highest_NQR_line_MHz": 3.61}, "I": {"Vzz_1e21_V_per_m2": 107, "asymmetry": 0.11, "Vzz_axis": "towards a neighbouring C", "isotope": "127I", "quadrupole_coupling_size_MHz": 1775, "highest_NQR_line_MHz": 531}}}, "ground_state": {"method": "r²SCAN+rVV10", "program": "dft", "energy_above_hull_meV_per_atom": 269, "magnetic_order": "none"}, "notes_on_the_results": {"notes": ["Among the atoms of I, Vzz lies along 2 different directions.", "By Löwdin's projections, I's p orbital along the axis of Vzz holds 1.11 electrons, and the two across it 1.94 each on average. These counts move charge from anions to cations, so they compare only between sites with like neighbours, and to about 0.03 electron. In our tests such counts followed large changes of a gradient, but not always those of about 10%.", "Where the asymmetry is near 1, Vzz's sign and axis say little.", "The remaining notes are on the crystal's structure and ground state.", "Its volume ends 6% smaller than in the measured structure from which it began. The calculation leaves out thermal and zero-point expansion."]}, "run_times": {"this_property": ["r²SCAN+rVV10 single point with electric field gradients (56 atoms, 60 k-points): 29 s on 16 vCPUs (Intel Xeon).", "r²SCAN+rVV10 single point (56 atoms, 60 k-points): 49 s on 16 vCPUs (Intel Xeon).", "Together these used 21 vCPU-minutes."]}}